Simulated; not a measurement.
{"formula": "SrTi4O8", "space_group": "C2/m", "property": "electric field gradients and quadrupole couplings", "method": {"name": "r²SCAN+U (U = 1.4 eV on Ti)", "program": "dft", "known_error": "In our tests on 74 crystals, none a known magnet or with a U, 83 quadrupole couplings lay typically 10% from the measured ones, but small ones can be far off, and in four salts with nearly degenerate d orbitals Fe's Mössbauer splittings were mostly 1.6 to 3 times too large."}, "notes": ["The gradients are for atoms at rest. Vzz is the tensor's principal value of largest size. A coupling is the size of eQVzz/h, for the isotope's tabulated quadrupole moment Q (Stone, IAEA, INDC(NDS)-0833, 2021). A site's number counts its element's sites in the structure's order.", "The gradients are those of the magnetic state, whose order, uneven filling of the orbitals or slight distortion can give a site a gradient or an asymmetry that the structure's symmetry forbids. Where it makes a site's atoms differ, the largest is given. An NQR line leaves out the hyperfine field of that order, which would split it.", "The remaining notes are on the crystal's structure and ground state.", "r²SCAN+U can choose the wrong magnetic order, or give one to a crystal that really has none.", "A U can give moments to a compound with one d electron that really has none, as it does the metal SrVO₃, and VO₂, whose ions really pair.", "With a U, an order of the d orbitals can distort a crystal far more than it really does."], "caution": "Some of these results are doubtful; see the notes after them.", "values": {"sites": {"Sr": {"Vzz_1e21_V_per_m2": -10.4, "asymmetry": 0.27, "isotope": "87Sr", "quadrupole_coupling_size_MHz": 76.5, "highest_NQR_line_MHz": 12.7}, "Ti1": {"Vzz_1e21_V_per_m2": 3.4, "asymmetry": 0.25, "Vzz_axis": "towards a neighbouring O", "isotope": "49Ti", "quadrupole_coupling_size_MHz": 20.3, "highest_NQR_line_MHz": 4.32}, "Ti2": {"Vzz_1e21_V_per_m2": 6.8, "asymmetry": 0.7, "Vzz_axis": "at 47° to its shortest bond (to O)", "isotope": "49Ti", "quadrupole_coupling_size_MHz": 40.6, "highest_NQR_line_MHz": 8.25}, "Ti3": {"Vzz_1e21_V_per_m2": 3.19, "asymmetry": 0.5, "Vzz_axis": "at 78° to its shortest bond (to O)", "isotope": "49Ti", "quadrupole_coupling_size_MHz": 19.0, "highest_NQR_line_MHz": 3.97}, "O1": {"Vzz_1e21_V_per_m2": -1.05, "asymmetry": 0.65, "isotope": "17O", "quadrupole_coupling_size_MHz": 0.649, "highest_NQR_line_MHz": 0.182}, "O2": {"Vzz_1e21_V_per_m2": 0.63, "asymmetry": 0.87, "isotope": "17O", "quadrupole_coupling_size_MHz": 0.39, "highest_NQR_line_MHz": 0.105}, "O3": {"Vzz_1e21_V_per_m2": -0.95, "asymmetry": 0.36, "isotope": "17O", "quadrupole_coupling_size_MHz": 0.591, "highest_NQR_line_MHz": 0.173}}}, "structure": {"cell": {"a": 10.42, "b": 5.98, "c": 6.841, "beta": 119.35}, "sites": [["Sr", "2a", 0, 0, 0], ["Ti", "2c", 0, 0, 0.5], ["Ti", "2d", 0, 0.5, 0.5], ["Ti", "4f", 0.25, 0.25, 0.5], ["O", "4i", 0.2201, 0, 0.6626], ["O", "4i", 0.2681, 0, 0.3236], ["O", "8j", 0.0346, 0.2509, 0.3248]], "relaxed_in": "r²SCAN+U (U = 1.4 eV on Ti)", "starting_structure": "a calculated one from the Alexandria database"}, "ground_state": {"method": "r²SCAN+U", "program": "dft", "energy_above_hull_meV_per_atom": 89, "magnetic_order": "antiferromagnetic", "kind_of_order_is_decided_in_this_method": false}, "notes_on_the_results": {"notes": ["Where the asymmetry is near 1, Vzz's sign and axis say little.", "The remaining notes are on the crystal's structure and ground state.", "The crystal's relaxation began in space group R-3m with 13 atoms in the primitive cell, and didn't keep that symmetry.", "The magnetic order is undecided, since the states that were compared may fill their orbitals differently.", "Against the structure on which the magnetic orders were first compared, the lowest one's relaxation strains the crystal by up to 1.6% and shifts atoms by up to 0.10 Å.", "The electrons with a U may settle in several states, and this is the lowest that a search found in this cell."]}, "run_times": {"this_property": ["r²SCAN+U single point with electric field gradients (26 atoms, 128 k-points, spin-polarised): 99 s on 16 vCPUs (AMD EPYC)."]}}